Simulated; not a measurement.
{"formula": "NdPO4", "space_group": "P2_1/c", "property": "the elastic constants, and the bulk, shear and Young's moduli", "method": {"name": "small strains, starting from the crystal as relaxed in LAK", "program": "VASP 6.6.1", "run_in": "LAK", "as_run": ["VASP strained the relaxed crystal, in LAK."], "in_general": "The cell is strained slightly along each independent direction, its atoms are relaxed, and the elastic constants are read from the stresses, in the ground state's own method and magnetic order. The moduli are Hill's means for a dense polycrystal at 0 K. They say how a perfect crystal gives at first, and nothing of when it yields or breaks. Our DFT code, VASP or ABINIT gives the forces and stresses, and our own scripts fit the constants to them. Outside our DFT code they also relax the atoms, and they correct VASP's stress for its cutoff.", "caveats": ["Our PAW files hold the 4f electrons of Nd in the core, as those of a trivalent ion, so its 4f moments and levels are left out unless a method treats that shell by name."]}, "notes": ["VASP strained the relaxed crystal, in LAK."], "values": {"bulk_modulus_in_GPa": 127, "shear_modulus_in_GPa": 60, "Young's_modulus_in_GPa": 154}, "structure": {"cell": {"a": 6.454, "b": 7.023, "c": 8.199, "beta": 126.25}, "sites": [["Nd", "4e", 0.1836, 0.1578, 0.2818], ["P", "4e", 0.3095, 0.6616, 0.1975], ["O", "4e", 0.1192, 0.6688, 0.6192], ["O", "4e", 0.1913, 0.5059, 0.2506], ["O", "4e", 0.3354, 0.6033, 0.0295], ["O", "4e", 0.4153, 0.2112, 0.1248]], "relaxed_in": "LAK", "starting_structure": "a measured one from the Crystallography Open Database"}, "notes_on_the_results": {"notes": ["Elastic constants in GPa (atoms relaxed under strains of about 1%, x along a and y in the plane of a and b): C₁₁ = 264, C₁₂ = 74.3, C₁₃ = 77.7, C₂₂ = 233, C₂₃ = 79.0, C₃₃ = 202, C₄₄ = 54.2, C₅₅ = 49.8, C₆₆ = 51.9, C₁₅ = −1.9, C₂₅ = −18.6, C₃₅ = −15.0, C₄₆ = −14.3.", "A polycrystal, by Hill's mean: bulk modulus 127 GPa, shear modulus 59.5 GPa, Young's modulus 154 GPa, Poisson's ratio 0.30."]}, "run_times": {"this_calculation": ["The learned potential PET-OMat, finite-difference Hessian to precondition DFT's relaxation, 9 runs (24 atoms): 11 to 18 s each on 4 vCPUs, summing to 2.2 min.", "VASP, LAK relaxation in a fixed cell for the elastic constants, 9 runs (24 atoms, 60 k-points): from 5.2 min (2 steps) to 16 min (6 steps) on 16 vCPUs, summing to 94 min.", "Together these used 25 vCPU-hours."]}}